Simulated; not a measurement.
{"material": "HfW₂ on AlGaN₂(000-1)", "family": "contacts to nitride semiconductors", "design": {"semiconductor": "AlGaN2", "face": "(000-1)", "contact": "HfW2"}, "name": "HfW₂ on AlGaN₂(000-1)", "semiconductor": "AlGaN2", "semiconductor_face": "(000-1)", "contact": "HfW2", "contact_structure": "relaxed from COD 1538989", "contact_space_group": "Fd-3m", "spin": "none, so any magnetic order is left out", "terminating_element": null, "segregated_element": null, "method": "Periodic cells of alternating semiconductor and contact, each with two interfaces and its own orientation of the contact, which takes the strain. The learned potential PET-MAD chose each cell's endings and arrangement. Our DFT code then relaxed all but the semiconductor's middle in r²SCAN (PAW, 480 eV). A barrier joins r²SCAN's Fermi level to the bulk's HSE06 band edges through the electrostatic potential in that middle, with spin–orbit coupling in the valence edge. It is the named face's, and the interface energy is the mean of that face's and the opposite one's. The interface energy is against the bulk semiconductor and the strained contact, whose strain energy is the learned potential's, at the chemical potentials given, which are in the middle of any range that is left free, and against the pure element for any added atoms. That with no reservoir has each cell at the potentials that favour it least, of those that the two crystals allow with the difference between the two mixed elements held as given. A relaxation has settled once its forces are under 0.12 eV/Å and the next step promises under 0.03 eV, or once they are under 0.35 eV/Å and two steps have gained under 0.03 eV.", "check_against_measurements": {"summary": "This method failed its comparison with measurements on such contacts. Against published electron barriers of 13 contacts on GaN and AlN, it was 1.16 eV off (root mean square), though studies of n-type and p-type layers differ by more than that among themselves. Within one study, the difference between two contacts was 1.00 eV off, which is worse than the 0.42 eV of predicting none. AlGaN₂, BN, most compounds and interface energies are unchecked. That comparison came before the search was made to favour stoichiometric faces, and a rerun of most of its cases was still worse than predicting none. The calculated gaps of GaN and AlN are 3.15 and 5.61 eV, against a measured 3.43 (Liu et al., MRS Proceedings) and 6.02 (Physical Review B 82, 075208, 2010). So these values are this method's, and aren't known to be a real contact's.", "properties": {}}, "notes": ["with one cell, the barrier is that of the arrangement found, and another search could give a different one", "across this face the ordered alloy is a stack of pure planes, and each face is tried with only three of its four endings, so which parent compound's layer the contact meets, and a surplus of up to a plane, needn't be a preference", "on this polar face the barrier is rough, as the potential's slope in the semiconductor's middle is followed in a straight line to the face", "every interface is clean and at 0 K; the search lets the outer 3 to 4 Å of each crystal mix, which for a reactive metal can take up most or all of the contact, as that may be only 11 Å thick", "the search is short and can miss the lowest arrangement, and the barriers have no image lowering or band bending", "the k-mesh is shifted to leave out the zone's centre, so states at a band's very edge aren't sampled; a negative barrier means that the Fermi level lies in the band, and its size is rough", "VASP supplied the band edges' small steps from the k-mesh to the true extrema, and the spin–orbit shift", "the two mixed elements' chemical potentials differ as the energies of formation of AlN and GaN do, or as nearly as the contact allows", "in choosing the cells, any more or less N than a stoichiometric face has was priced at whichever end of the semiconductor's range of chemical potentials favours it least", "AlGaN₂ is an ordered crystal, which stands for the alloy with equal parts", "the search could add or remove outer atoms, so the element that meets the contact needn't be the one that usually ends this face"], "caution": "Some of these results are doubtful; see the notes after them.", "electron_barrier_eV": -0.16, "hole_barrier_eV": 4.34, "hse06_band_gap_eV": 4.18, "interface_energy_J_per_m2": 0.56, "interface_energy_with_no_reservoir_J_per_m2": 1.64, "values_are": "means over the cells", "cells_without_a_result": 0, "barrier_standard_error_eV": 0.27, "barrier_standard_error_is": "from the 0.27 eV by which such a contact's cells usually scatter", "chemical_potentials_against_the_elements_eV": {"Al": -2.6, "Ga": -0.65, "N": -0.65, "Hf": -0.25, "W": -0.12}, "cells": [{"contact_face": "(111)", "contact_strains_percent": [1.6, 1.6], "area_angstrom2": 25.7, "formula": "Al11Ga12Hf10N27W13", "electron_barrier_eV": -0.16, "hole_barrier_eV": 4.34, "interface_energy_J_per_m2": 0.56, "rough_electron_barrier_at_the_opposite_face_eV": 0.89, "depth_of_the_deepest_atom_whose_bonding_differs_from_the_bulks_angstrom": 5.1, "k_mesh": [6, 6, 1], "largest_force_eV_per_angstrom": 0.056, "relaxation_settled": true, "thickest_mixed_layer_angstrom": 1.1, "contact_atoms": 23, "contact_atoms_over_3.6_angstrom_from_the_semiconductors": 12, "structure_from_the_learned_potential": {"lattice_angstrom": [[4.718, 2.724, 0.0], [-4.718, 2.724, 0.0], [-1.672, -1.023, 39.042]], "species": ["W", "W", "W", "Hf", "W", "Hf", "N", "N", "N", "Hf", "N", "N", "N", "Ga", "Ga", "Ga", "Al", "Al", "Al", "N", "N", "N", "Ga", "Ga", "Ga", "N", "N", "N", "Al", "Al", "Al", "N", "N", "N", "Ga", "Ga", "Ga", "N", "N", "N", "Al", "Al", "Al", "N", "N", "N", "Ga", "Ga", "Ga", "N", "N", "N", "Al", "Al", "Hf", "N", "N", "N", "Hf", "W", "Hf", "W", "W", "W", "Hf", "W", "Hf", "W", "W", "W", "Hf", "W", "Hf"], "cartesian_positions_angstrom": [[-2.315, 4.086, -15.622], [-2.357, 1.367, -15.623], [0.02, 2.692, -15.621], [-4.693, 2.717, -14.052], [-1.549, 2.717, -13.294], [1.593, 2.717, -13.037], [-3.167, 3.461, -12.297], [-1.383, 0.941, -12.303], [-0.097, 3.743, -12.29], [-4.695, 2.718, -11.163], [-4.722, 2.72, -9.047], [1.57, 2.722, -7.38], [-1.575, 2.723, -7.381], [3.362, 3.503, -7.737], [1.346, 0.778, -7.72], [-0.003, 3.883, -7.726], [-1.572, 2.722, -5.396], [0.0, 0.0, -5.376], [1.575, 2.724, -5.396], [-3.13, 3.64, -4.84], [-1.587, 0.916, -4.839], [0.0, 3.612, -4.841], [-3.145, 3.632, -2.846], [-1.573, 0.908, -2.846], [0.0, 3.632, -2.846], [-1.573, 2.724, -2.178], [0.0, 0.0, -2.178], [1.573, 2.724, -2.178], [-1.573, 2.724, -0.286], [0.0, 0.0, -0.286], [1.573, 2.724, -0.286], [-3.145, 3.632, 0.286], [-1.573, 0.908, 0.286], [0.0, 3.632, 0.286], [-3.145, 3.632, 2.252], [-1.573, 0.908, 2.252], [0.0, 3.632, 2.252], [-1.573, 2.724, 2.919], [0.0, 0.0, 2.919], [1.573, 2.724, 2.919], [-1.572, 2.724, 4.782], [0.001, 0.0, 4.782], [1.574, 2.726, 4.8], [-3.145, 3.621, 5.404], [-1.562, 0.913, 5.402], [-0.011, 3.638, 5.404], [-3.145, 3.604, 7.326], [-1.55, 0.922, 7.325], [-0.03, 3.652, 7.326], [1.568, 2.728, 7.949], [0.001, 0.008, 8.098], [-1.573, 2.719, 8.096], [-1.583, 2.666, 9.968], [-0.001, 0.013, 9.973], [1.484, 2.702, 10.009], [-0.168, 3.719, 10.689], [-1.502, 0.913, 10.696], [-3.126, 3.473, 10.724], [-1.584, 4.487, 12.3], [1.588, 4.495, 12.422], [-0.064, 1.711, 13.167], [-2.437, 3.052, 14.679], [-0.051, 4.414, 14.704], [2.304, 3.068, 14.73], [-0.068, 1.688, 16.345], [-1.644, 4.411, 16.881], [1.502, 4.414, 17.414], [-0.86, 3.051, 19.058], [1.502, 1.69, 19.061], [3.86, 3.051, 19.065], [1.498, 4.415, 20.701], [-0.074, 1.69, 21.246], [-1.648, 4.413, 21.779]]}, "structure_relaxed_in_r2scan": {"lattice_angstrom": [[4.718, 2.724, 0.0], [-4.718, 2.724, 0.0], [-1.646, -1.044, 39.002]], "species": ["W", "W", "W", "Hf", "W", "Hf", "N", "N", "N", "Hf", "N", "N", "N", "Ga", "Ga", "Ga", "Al", "Al", "Al", "N", "N", "N", "Ga", "Ga", "Ga", "N", "N", "N", "Al", "Al", "Al", "N", "N", "N", "Ga", "Ga", "Ga", "N", "N", "N", "Al", "Al", "Al", "N", "N", "N", "Ga", "Ga", "Ga", "N", "N", "N", "Al", "Al", "Hf", "N", "N", "N", "Hf", "W", "Hf", "W", "W", "W", "Hf", "W", "Hf", "W", "W", "W", "Hf", "W", "Hf"], "cartesian_positions_angstrom": [[-2.319, 4.099, -15.62], [-2.37, 1.383, -15.62], [0.012, 2.697, -15.619], [-4.711, 2.736, -14.068], [-1.562, 2.726, -13.346], [1.592, 2.723, -12.988], [-3.199, 3.446, -12.31], [-1.381, 0.937, -12.286], [-0.107, 3.749, -12.292], [-4.706, 2.71, -11.163], [-4.715, 2.729, -9.038], [1.57, 2.719, -7.385], [-1.569, 2.719, -7.385], [3.347, 3.508, -7.766], [1.374, 0.784, -7.765], [0.0, 3.876, -7.758], [-1.573, 2.722, -5.419], [0.001, -0.001, -5.405], [1.574, 2.722, -5.419], [-3.131, 3.639, -4.805], [-1.586, 0.915, -4.805], [0.0, 3.614, -4.808], [-3.145, 3.632, -2.846], [-1.573, 0.908, -2.846], [0.0, 3.632, -2.846], [-1.573, 2.724, -2.178], [0.0, 0.0, -2.178], [1.573, 2.724, -2.178], [-1.573, 2.724, -0.286], [0.0, 0.0, -0.286], [1.573, 2.724, -0.286], [-3.145, 3.632, 0.286], [-1.573, 0.908, 0.286], [0.0, 3.632, 0.286], [-3.145, 3.632, 2.252], [-1.573, 0.908, 2.252], [0.0, 3.632, 2.252], [-1.573, 2.724, 2.919], [0.0, 0.0, 2.919], [1.573, 2.724, 2.919], [-1.574, 2.725, 4.805], [-0.002, 0.001, 4.804], [1.569, 2.726, 4.819], [-3.147, 3.625, 5.388], [-1.569, 0.912, 5.386], [-0.01, 3.638, 5.395], [-3.148, 3.617, 7.344], [-1.566, 0.916, 7.342], [-0.025, 3.65, 7.357], [1.567, 2.727, 7.955], [-0.005, 0.018, 8.055], [-1.581, 2.715, 8.05], [-1.592, 2.659, 9.963], [-0.013, 0.031, 9.974], [1.466, 2.692, 10.087], [-0.207, 3.746, 10.575], [-1.498, 0.93, 10.665], [-3.131, 3.423, 10.684], [-1.546, 4.464, 12.295], [1.629, 4.491, 12.375], [-0.053, 1.689, 13.244], [-2.42, 3.038, 14.69], [-0.03, 4.401, 14.704], [2.308, 3.059, 14.716], [-0.06, 1.684, 16.337], [-1.634, 4.403, 16.882], [1.508, 4.406, 17.401], [-0.849, 3.044, 19.037], [1.512, 1.681, 19.037], [3.868, 3.041, 19.038], [1.512, 4.404, 20.652], [-0.06, 1.681, 21.188], [-1.635, 4.406, 21.734]]}}], "notes_on_the_results": {"notes": ["in cell 1 one or more of the contact's atoms have at least four N neighbours, as in their nitride, which the mixed layer's thickness can miss; the barrier is that of this reacted interface", "in cell 1 the two interfaces together hold much more N than the semiconductor's formula gives, as the search could add and remove atoms; a real contact with less N to draw on could have another barrier", "at electron barriers under 0.21 eV the Fermi level is inside r²SCAN's own conduction band, whose electrons may hold the barrier up", "the search could add or remove atoms at the chemical potentials given, as if from a reservoir, and the interface energy includes what that gained; had the two crystals been their only source, with pure elements left over or the alloy's proportions shifted, the same cells would give 1.64 J/m², or less if those elements reacted in turn"]}, "run_times": ["structure search with the learned potential PET-MAD (73 atoms): 471 s on 16 vCPUs (AMD EPYC).", "r²SCAN relaxation in our DFT code (73 atoms): 252 s on 16 vCPUs (AMD EPYC).", "r²SCAN single point in our DFT code (73 atoms): 389 s on 16 vCPUs (Intel Xeon)."]}